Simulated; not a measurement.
{"formula": "Mn(SO4)2", "space_group": "P-1", "property": "relaxed structure and formation energy", "method": {"name": "r²SCAN+U+rVV10 (U = 1.7 eV on Mn)", "program": "dft", "known_error": "On oxides and halides with a U in our tests, it missed measured formation enthalpies by 0.03 eV per atom and volumes by 2% on average. Its competing phases and elements may have used any of our builds. Put on one zero, their energies agreed within 0.13 meV per atom in nine of ten, but about one magnetic run in fifty ended in another state."}, "notes": ["A learned potential took the relaxation's first steps, and DFT finished it. No distortion of lower symmetry was looked for, except any that an order of spins or orbitals brings, so the crystal may be unstable against one.", "The hull is built from a list of measured and predicted phases of these elements, in the same method. Most of those were relaxed by a learned potential and then loosely by DFT, which in a few left the potential's cell as it was.", "The energies of the metals with a U, and of O₂, F₂ and Cl₂, each have a shift that is fitted to measured formation enthalpies.", "A label such as O1 counts that element's sites, in the structure's order.", "The formation energy is relative to Mn's fitted energy, orthorhombic S₈ and O₂'s fitted energy.", "Its gap is called direct or indirect in the zone of the magnetic cell, which is twice as large as the crystal's primitive cell and folds its bands.", "In our tests on oxides, the gap in r²SCAN with a U missed measured ones by 0.5 eV on average, and was about as often too wide as too narrow.", "r²SCAN+U+rVV10 can choose the wrong magnetic order, or give one to a crystal that really has none."], "caution": "Some of these results are doubtful; see the notes after them.", "values": {"formation_energy_eV_per_atom": -1.47, "energy_above_hull_meV_per_atom": 24, "band_gap_eV": 1.59, "gap_is_direct": false, "least_direct_gap_eV": 1.71, "density_g_per_cm3": 3.19, "volume_Å3_per_atom": 11.69, "magnetic_order": "antiferromagnetic", "kind_of_order_is_decided_in_this_method": false, "net_moment_μB_per_formula_unit": 0.0, "dimensions_of_bonding": 2, "is_polar": false, "nearest_neighbours_Å": {"S–O": 1.41, "Mn–O": 1.87}, "neighbours": {"Mn": "6 O (2 at 1.87, 2 at 1.90 and 2 at 1.92 Å) [MnO₆ octahedron]", "S": "4 O (1 at 1.41, 1 at 1.50 and 2 at 1.51 Å)", "O1": "1 S at 1.50 Å and 1 Mn at 1.87 Å (S–O–Mn 142°)", "O2": "1 S at 1.51 Å and 1 Mn at 1.92 Å (S–O–Mn 129°)", "O3": "1 S at 1.41 Å", "O4": "1 S at 1.51 Å and 1 Mn at 1.90 Å (S–O–Mn 137°)"}, "lowest_mixture_of_other_formulas": [{"formula": "Mn2(SO4)3", "space_group": "P2_1/c", "share_of_atoms": 0.773, "formation_energy_eV_per_atom": -1.65, "structure_is_from": "the Materials Project"}, {"formula": "SO3", "space_group": "P2_1/c", "share_of_atoms": 0.182, "formation_energy_eV_per_atom": -1.204, "structure_is_from": "the Materials Project"}, {"formula": "O2", "share_of_atoms": 0.045}], "energy_above_that_mixture_meV_per_atom": 24}, "structure": {"cell": {"a": 4.595, "b": 4.764, "c": 6.584, "alpha": 88.56, "beta": 83.46, "gamma": 63.99}, "sites": [["Mn", "1a", 0, 0, 0], ["S", "2i", 0.3954, 0.3433, 0.7666], ["O", "2i", 0.2334, 0.2355, 0.9416], ["O", "2i", 0.2417, 0.8437, 0.2307], ["O", "2i", 0.3032, 0.3214, 0.5722], ["O", "2i", 0.3252, 0.6722, 0.829]], "relaxed_in": "r²SCAN+U+rVV10 (U = 1.7 eV on Mn)", "before_relaxation": {"source": "a calculated one from the Alexandria database", "space_group": "P-3m1", "cell": {"a": 5.276, "c": 6.67}, "sites": [["Mn", "1a", 0, 0, 0], ["S", "2d", "1/3", "2/3", 0.2539], ["O", "2d", "1/3", "2/3", 0.4745], ["O", "6i", 0.1783, 0.8217, 0.1879]]}}, "notes_on_the_results": {"notes": ["The crystal's relaxation began in space group P-3m1 with 11 atoms in the primitive cell, and didn't keep that symmetry.", "Through its 6 O, Mn shares corners with 6 S. Through its 4 O, S shares corners with 3 Mn.", "The strongest bonds, judged by their lengths, form layers, and the shortest contact between those is O–O at 2.82 Å.", "No other structure of this formula was found to lie lower.", "The magnetic order is undecided, since the lowest states are too close to rank with confidence.", "The gap depends on the order: in r²SCAN+U+rVV10, though on other k-points, another state, with a net moment of 3.0 μB per formula unit, has a gap that is about 0.1 eV narrower.", "Occupations of the d shells' natural orbitals, out of 1 for each spin, with U = 1.7 eV on Mn: Mn, majority 0.99 × 3, 0.51, 0.46 and minority 0.29 × 2, 0.14, 0.13, 0.11."]}, "run_times": {"relaxation_and_ground_state": ["The learned potential PET-OMat, first guess at the structure, which DFT may not use (11 atoms): 13 s on 4 vCPUs (Intel Xeon).", "r²SCAN+U+rVV10 single point, 11 runs (11 atoms): from 7 s (144 k-points, light settings) to 17 s (72 k-points, spin-polarised) on 4 vCPUs (AMD EPYC), summing to 2.4 min.", "r²SCAN+U+rVV10 single point, 12 runs (spin-polarised): from 6 s (22 atoms, 72 k-points, light settings) to 13 s (22 atoms, 144 k-points, light settings) on 16 vCPUs (AMD EPYC), summing to 2.0 min.", "r²SCAN+U+rVV10 search for the lowest filling of the orbitals (11 atoms, 18 k-points, spin-polarised, light settings): 67 s on 4 vCPUs (AMD EPYC).", "r²SCAN+U+rVV10 relaxation, 10 runs (spin-polarised): from 4 s (11 atoms, 144 k-points, 2 steps) to 34 s (22 atoms, 160 k-points, 5 steps) on 16 vCPUs, summing to 2.9 min.", "r²SCAN+U+rVV10 single point, 23 runs (spin-polarised): from 4 s (11 atoms, 64 k-points, light settings) to 48 s (22 atoms, 160 k-points) on 16 vCPUs (Intel Xeon), summing to 5.1 min.", "r²SCAN+U+rVV10 relaxation, 9 runs (spin-polarised): from 7 s (11 atoms, 75 k-points, 2 steps) to 2.9 min (22 atoms, 192 k-points, 2 steps) on 16 vCPUs (Intel Xeon), summing to 8.0 min.", "r²SCAN+U+rVV10 single point with band energies, 3 runs (22 atoms, 192 k-points, spin-polarised): from 46 s (bands at 45 k-points) to 3.0 min (bands at 179 k-points) on 16 vCPUs (Intel Xeon), summing to 5.1 min.", "Together these used 6.4 vCPU-hours."]}}